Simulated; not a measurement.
{"formula": "Fe3Rh2Pd3", "space_group": "Pmmm", "property": "relaxed structure and formation energy", "method": {"name": "r²SCAN", "program": "dft", "known_error": "On magnetic metals in our tests, it missed measured formation enthalpies by 0.08 eV per atom and volumes by 2% on average. Its competing phases and elements may have used any of our builds. Put on one zero, their energies agreed within 0.13 meV per atom in nine of ten, but about one magnetic run in fifty ended in another state."}, "notes": ["A learned potential took the relaxation's first steps, and DFT finished it. No distortion of lower symmetry was looked for, except any that an order of spins or orbitals brings, so the crystal may be unstable against one.", "The hull is built from a list of measured and predicted phases of these elements, in the same method. Most of those were relaxed by a learned potential and then loosely by DFT, which in a few left the potential's cell as it was.", "In our tests the cohesive energies of 22 transition metals missed by 0.4 eV per atom on average, and a compound carries its elements' errors in proportion.", "The states at the Fermi level are averaged over about 0.1 eV.", "A label such as Fe1 counts that element's sites, in the structure's order.", "The formation energy is relative to ferromagnetic bcc Fe, fcc Rh and fcc Pd (ferromagnetic in r²SCAN, unlike the real metal; the moments lower that metal by about 10 meV per Pd atom).", "Our list of phases has no other structure of this formula, so none was compared.", "r²SCAN puts the magnetic metals Cr, Fe and Co too low in energy beside many of their compounds, so one that has been made can seem unstable, most of all where that element is among its competing phases. In our tests, the formation energies of CoSb, Co₂P, Zr₂Co, HfCo₂, FeGe, FeSi and Cr₃Si lay about 0.1 to 0.2 eV per atom above measured ones, but those of Pt's alloys with Cr or Fe (CrPt₃, FePt, FePt₃ and Fe₃Pt) lay about as far below.", "The calculation leaves out spin–orbit coupling, which is strong on Rh, and can change or remove the moments, and with them the order and any gap.", "r²SCAN can give a metal moments that are too large, or that the real one lacks, and can choose the wrong order."], "values": {"formation_energy_eV_per_atom": -0.118, "energy_above_hull_meV_per_atom": 79, "cohesive_energy_eV_per_atom": 4.76, "band_gap_eV": 0.0, "states_at_fermi_level_per_eV_per_atom": 0.51, "unenhanced_sommerfeld_coefficient_mJ_per_K2_per_mol_of_atoms": 1.2, "density_g_per_cm3": 10.3, "volume_Å3_per_atom": 13.96, "magnetic_order": "ferromagnetic", "kind_of_order_is_decided_in_this_method": true, "net_moment_μB_per_formula_unit": 13.02, "dimensions_of_bonding": 3, "is_polar": false, "nearest_neighbours_Å": {"Fe–Rh": 2.56, "Fe–Pd": 2.6, "Pd–Pd": 2.7}, "neighbours": {"Fe1": "4 Rh at 2.56 Å, 4 Pd at 2.61 Å and 4 Fe at 2.82 Å [cuboctahedron]", "Fe2": "8 Pd (4 at 2.71 and 4 at 2.82 Å) and 4 Rh at 2.75 Å [cuboctahedron]", "Fe3": "4 Rh at 2.57 Å, 4 Pd at 2.60 Å and 4 Fe at 2.82 Å [cuboctahedron]", "Rh": "6 Fe (2 at 2.56, 2 at 2.57 and 2 at 2.75 Å) and 6 Pd (2 at 2.76 and 4 at 2.82 Å)", "Pd1": "4 Pd at 2.70 Å, 4 Rh at 2.76 Å and 4 Fe at 2.82 Å [cuboctahedron]", "Pd2": "6 Fe (2 at 2.60, 2 at 2.61 and 2 at 2.71 Å), 2 Pd at 2.70 Å and 4 Rh at 2.82 Å [cuboctahedron]"}, "shortest_distances_of_other_pairs_Å": {"Rh–Rh": 3.22}, "lowest_mixture_of_other_formulas": [{"formula": "FeRh", "space_group": "Pm-3m", "share_of_atoms": 0.5, "formation_energy_eV_per_atom": -0.235, "structure_is_from": "the Materials Project"}, {"formula": "Fe2Pd7", "space_group": "Fmmm", "share_of_atoms": 0.375, "formation_energy_eV_per_atom": -0.157, "structure_is_by_analogy": true}, {"formula": "FePd2", "space_group": "I4/mmm", "share_of_atoms": 0.125, "formation_energy_eV_per_atom": -0.161, "structure_is_from": "Alexandria"}], "energy_above_that_mixture_meV_per_atom": 79}, "structure": {"cell": {"a": 3.975, "b": 4, "c": 7.022}, "sites": [["Fe", "1a", 0, 0, 0], ["Fe", "1c", 0, 0, 0.5], ["Fe", "1f", 0.5, 0.5, 0], ["Rh", "2s", 0.5, 0, 0.2294], ["Pd", "1h", 0.5, 0.5, 0.5], ["Pd", "2r", 0, 0.5, 0.2395]], "relaxed_in": "r²SCAN", "before_relaxation": {"source": "a calculated one from the Alexandria database", "space_group": "Pmmm", "cell": {"a": 3.869, "b": 3.886, "c": 7.464}, "sites": [["Fe", "1a", 0, 0, 0], ["Fe", "1c", 0, 0, 0.5], ["Fe", "1f", 0.5, 0.5, 0], ["Rh", "2s", 0.5, 0, 0.2368], ["Pd", "1h", 0.5, 0.5, 0.5], ["Pd", "2r", 0, 0.5, 0.2423]]}}, "run_times": {"relaxation_and_ground_state": ["The learned potential PET-OMat, first guess at the structure, which DFT may not use (8 atoms): 7 s on 4 vCPUs (AMD EPYC).", "r²SCAN single point, 11 runs (8 atoms): from 7 s (72 k-points, spin-polarised) to 38 s (400 k-points, spin-polarised, light settings) on 4 vCPUs, summing to 3.5 min.", "r²SCAN single point, 14 runs (spin-polarised): from 9 s (16 atoms, 192 k-points, light settings) to 25 s (16 atoms, 396 k-points) on 16 vCPUs, summing to 3.5 min.", "r²SCAN relaxation, 5 runs (spin-polarised): from 10 s (8 atoms, 336 k-points, 6 steps) to 24 s (8 atoms, 392 k-points, 7 steps) on 16 vCPUs, summing to 79 s.", "r²SCAN single point with band energies (8 atoms, 792 k-points, bands at 312 k-points, spin-polarised): 18 s on 16 vCPUs (AMD EPYC).", "Together these used 96 vCPU-minutes."]}}